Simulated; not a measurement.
{"formula": "Mg2MnVN4", "space_group": "Pmn2_1", "property": "magnetic moments under pressure", "method": {"name": "r²SCAN, from cells of slightly less and more volume with the shape and atoms relaxed, at 0 K", "program": "dft", "known_error": "In our tests of r²SCAN on three strongly magnetic metals, the net moment's fall with pressure was within 12% of the measured one in two of them, but three times too small in YFe₂, and in 29 crystals whose d ln m/d ln V was 1 or more, another meta-GGA found no magnetic order in half, and typically differed by a factor of two in the rest."}, "notes": ["The remaining notes are on the crystal's structure and ground state.", "r²SCAN can give a metal moments that are too large, or that the real one lacks, and can choose the wrong order."], "caution": "The crystal's structure or ground state is in some doubt; see the notes after the results.", "structure": {"cell": {"a": 6.622, "b": 5.721, "c": 4.964}, "sites": [["Mg", "4b", 0.2498, 0.1718, 0], ["Mn", "2a", 0, 0.6681, 0.006], ["V", "2a", 0, 0.3384, 0.5152], ["N", "2a", 0, 0.3523, 0.8737], ["N", "2a", 0, 0.6398, 0.3911], ["N", "4b", 0.2353, 0.1875, 0.427]], "relaxed_in": "r²SCAN", "starting_structure": "a calculated one from the Alexandria database"}, "values": {"log_moment_slope_with_log_volume": 0.47, "hydrostatic_bulk_modulus_GPa": 123}, "ground_state": {"method": "r²SCAN", "program": "dft", "energy_above_hull_meV_per_atom": 93, "magnetic_order": "antiferromagnetic", "kind_of_order_is_decided_in_this_method": false}, "notes_on_the_results": {"notes": ["With 2% less and more volume (steps of 0.02 in ln V), and the shape and atoms relaxed, in the same magnetic order, the pressure changes by +2.29 and −2.63 GPa, which is a bulk modulus of 123 GPa. Each 1% of volume changes a by 0.03%, b by 0.01% and c by 0.96%.", "The integral of the spin density's size, which is 0.51 μB per atom, changes by −0.89% when squeezed and by +0.97% when stretched, so d ln m/d ln V is 0.47.", "The remaining notes are on the crystal's structure and ground state.", "The magnetic order is undecided, since the lowest states are too close to rank with confidence.", "Without a U, r²SCAN may turn an insulating nitride with moments into a metal: in our tests HSE06 opened a gap of over 0.3 eV in 12 of 40 such metals."]}, "run_times": {"this_property": ["r²SCAN relaxation in a fixed cell, 8 runs (32 atoms, 252 k-points, spin-polarised): from 44 s (1 step) to 3.1 min (4 steps) on 16 vCPUs, summing to 16 min."]}}